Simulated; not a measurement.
{"formula": "Pt2Cu3Zn", "space_group": "Cmmm", "property": "relaxed structure and formation energy", "method": {"name": "r²SCAN", "program": "our DFT code", "known_error": "On alloys and other crystals with few anions or none in our tests, it missed measured formation enthalpies by 0.05 eV per atom and volumes by 1.5% on average. Its competing phases and elements may have used any of our builds. Put on one zero, their energies agreed within 0.13 meV per atom in nine of ten, but about one magnetic run in fifty ended in another state."}, "notes": ["A learned potential took the relaxation's first steps, and DFT finished it. No distortion of lower symmetry was looked for, except any that an order of spins or orbitals brings, so the crystal may be unstable against one.", "The values with spin–orbit coupling rest on a further run, with no atom moved. All the others leave it out. In our tests on six compounds, our DFT code and VASP differed by 0.01 eV per atom on average in the coupling's effect on the formation energy.", "The hull is built from a list of measured and predicted phases of these elements, in the same method. Most of those were relaxed by a learned potential and then loosely by DFT, which in a few left the potential's cell as it was.", "In our tests the cohesive energies of 22 transition metals missed by 0.4 eV per atom on average, and a compound carries its elements' errors in proportion.", "The states at the Fermi level are averaged over about 0.1 eV.", "A label such as Cu1 counts that element's sites, in the structure's order.", "The formation energy is relative to fcc Pt, fcc Cu and hcp Zn.", "Our list of phases has no other structure of this formula, so none was compared."], "structure": {"cell": {"a": 3.754, "b": 11.242, "c": 3.729}, "sites": [["Pt", "4i", 0, 0.3404, 0], ["Cu", "2c", 0.5, 0, 0.5], ["Cu", "4j", 0, 0.1681, 0.5], ["Zn", "2a", 0, 0, 0]], "relaxed_in": "r²SCAN", "before_relaxation": {"source": "a calculated one from the Alexandria database", "space_group": "Cmmm", "cell": {"a": 3.766, "b": 11.504, "c": 3.763}, "sites": [["Pt", "4i", 0, 0.3401, 0], ["Cu", "2c", 0.5, 0, 0.5], ["Cu", "4j", 0, 0.1686, 0.5], ["Zn", "2a", 0, 0, 0]]}}, "values": {"formation_energy_eV_per_atom": -0.276, "energy_above_hull_meV_per_atom": 41, "cohesive_energy_eV_per_atom": 4.36, "band_gap_eV": 0.0, "states_at_fermi_level_per_eV_per_atom": 0.3, "unenhanced_sommerfeld_coefficient_mJ_per_K2_per_mol_of_atoms": 0.71, "density_g_per_cm3": 13.64, "volume_Å3_per_atom": 13.12, "magnetic_order": "none", "formation_energy_with_spin_orbit_eV_per_atom": -0.26, "band_gap_with_spin_orbit_eV": 0.0, "states_at_fermi_level_with_spin_orbit_per_eV_per_atom": 0.32, "dimensions_of_bonding": 3, "is_polar": false, "nearest_neighbours_Å": {"Pt–Cu": 2.59, "Pt–Zn": 2.6, "Cu–Cu": 2.63}, "neighbours": {"Pt": "8 Cu (2 at 2.59, 4 at 2.65 and 2 at 2.69 Å), 2 Zn at 2.60 Å and 2 Pt at 2.77 Å [cuboctahedron]", "Cu1": "4 Pt at 2.59 Å, 4 Zn at 2.65 Å and 4 Cu at 2.66 Å [cuboctahedron]", "Cu2": "4 Cu (2 at 2.63 and 2 at 2.66 Å), 6 Pt (4 at 2.65 and 2 at 2.69 Å) and 2 Zn at 2.66 Å [cuboctahedron]", "Zn": "4 Pt at 2.60 Å and 8 Cu (4 at 2.65 and 4 at 2.66 Å) [cuboctahedron]"}, "shortest_distances_of_other_pairs_Å": {"Zn–Zn": 3.73}, "lowest_mixture_of_other_formulas": [{"formula": "PtCu3", "space_group": "P4/mmm", "share_of_atoms": 0.667, "formation_energy_eV_per_atom": -0.16, "structure_is_by_analogy": true}, {"formula": "PtZn", "space_group": "P4/mmm", "share_of_atoms": 0.333, "formation_energy_eV_per_atom": -0.632, "structure_is_from": "the Materials Project"}], "energy_above_that_mixture_meV_per_atom": 41}, "notes_on_the_results": {"notes": ["No lower state came from starting with parallel spins."]}, "run_times": {"relaxation_and_ground_state": ["The learned potential PET-MAD, first guess at the structure, which DFT may not use (6 atoms): 10 s on 4 vCPUs (AMD EPYC).", "Our DFT code, r²SCAN single point, 5 runs (6 atoms): from 9 s (400 k-points, light settings) to 23 s (1,200 k-points) on 4 vCPUs (AMD EPYC), summing to 72 s.", "Our DFT code, r²SCAN relaxation (6 atoms, 480 k-points, 6 steps): 21 s on 4 vCPUs (AMD EPYC).", "Our DFT code, r²SCAN single point with band energies (6 atoms, 576 k-points, bands at 447 k-points): 9 s on 16 vCPUs (AMD EPYC).", "Our DFT code, r²SCAN single point with density of states (6 atoms, 256 k-points, 2,048-point k-mesh for the density of states): 18 s on 4 vCPUs (AMD EPYC).", "Our DFT code, r²SCAN+SOC single point with density of states (6 atoms, 256 k-points, 2,048-point k-mesh for the density of states): 23 s on 16 vCPUs (AMD EPYC).", "Together these used 17 vCPU-minutes."]}}